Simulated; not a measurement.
{"property": "binding energies and charge levels of a defect pair", "host": "silicon", "formula": "Si", "space_group": "Fd-3m", "defect": "Sn on a site of Si next to Te on a site of Si", "symbol": "Sn_Si–Te_Si", "method": "The defects' values and the gaps are calculated by DFT, and not measured. The main ones are the hybrid HSE06's, with r²SCAN's beside them where those were obtained. The program is the DFT code, a plane-wave PAW code, at 420 eV, with one mean-value k-point in each supercell. In every functional the cell is held at r²SCAN's lattice, and the host's sites and the distances between them are r²SCAN's. At each charge r²SCAN relaxed many starts in the small cell (sites, bonds made or broken, spins and random moves), and the best of those in the main cell. HSE06 then relaxed the best few at the charges that might be stable, with further starts where a carrier might settle on one atom. In the main cell the lowest states' energies add r²SCAN's change from that k-point to a 2×2×2 mesh. Charged cells have Kumagai and Oba's correction (Phys. Rev. B 89, 195205), by our own code, with the static permittivity. Band edges are the perfect crystal's in the same functional, a hybrid's from a coarse mesh plus r²SCAN's change to a fine one, and they aren't shifted to the measured gap. As a check of the size, r²SCAN's lowest structures were relaxed again in the large cell. There is no spin–orbit coupling, dispersion term or vibrational energy. Each run's spin is collinear and fixed. Open shells with no net spin were tried only on dangling bonds in a covalent crystal, or where some moments had turned over by themselves. Holes on separate anions were mostly tried only with parallel spins, so their net spin is undecided.", "known_error": "Against 60 measured levels of pairs, most of them in Si and none a deep one in an oxide, this method's HSE06 missed by 0.09 eV on average and by at most 0.42, so close levels or spins may be in the wrong order, and 14 of the 60 came out metastable or at or beyond a band's edge. Against 18 measured binding energies HSE06 missed by 0.21 eV on average and by at most 0.74, nearly always binding too strongly. Other functionals' values weren't checked against measurements. Levels in wide-gap oxides and nitrides are probably less sure, since they move with the share of exact exchange. The large cell moved about 95% of r²SCAN's levels and bindings by 0.09 eV or less, though it tends to move a layered host's further. Searching 61 defects again, with three times the random moves, found a lower state in HSE06 for 5 of them, by 0.2 to 0.5 eV, and at 7 of 183 stable charges.", "definitions": "The two parts are nearest neighbours of their kinds of site, and an interstitial lies beside its partner or on an atom beside it. A binding energy is the separate parts' energy less the pair's, so it's positive where they attract. At a fixed charge the parts share it in the cheapest way that their counted states allow, which may leave a hole (h⁺) or an electron (e⁻) to the crystal. At a given Fermi level each has its own stable charge, and electrons come and go at that level. A neutral defect is the lowest of its neutral state and its charged ones with their carriers given to the crystal, at the band's edge or self-trapped. Each charge has the lowest sites, shape and spin that were found for it, so a level may join states on unlike sites. Levels are thermodynamic. Stable charges, structures and unlabelled values are HSE06's. A level at or just beyond an edge is of a localised state, and may lie inside the real gap, above all where HSE06's is too narrow. Another functional's values are for the same charges, from its own valence band, and may lie outside its own gap. They're left out where no such state was obtained in it, or its lowest isn't counted. A state isn't counted if a carrier has over 30% of its weight spread on the far half of the atoms, so shallow, hydrogen-like levels are missing, and such a donor or acceptor shows as charged across the gap. Nor is one in which the host breaks down at an extreme charge, by joining its anions with more holes than the parts bring or by further atoms leaving their sites, though most that have a milder charge's shape do count, as do most pairs with v_O at +2. Such states weren't searched in full. A state's energy is its cell's less the perfect cell's, with its electrons exchanged at the valence band's top and no reservoir for its atoms. Its nearest atoms are in Å from its middle. An atom's moment is the spin in its share of the cell, which can be a neighbour's dangling bond's. A small v is a vacancy.", "notes_with_values_in_HSE06_unless_they_name_another_method": [], "band_gap_eV": {"HSE06": 1.14, "r2SCAN": 0.77}, "binding_energies": {"at_fixed_charge": [{"reaction": "Sn_Si(0) + Te_Si(+2) → Sn_Si–Te_Si(+2)", "binding_eV": {"HSE06": 0.18, "r2SCAN": 0.18, "r2SCAN_in_the_large_cell": 0.19}}, {"reaction": "Sn_Si(0) + Te_Si(+1) → Sn_Si–Te_Si(+1)", "binding_eV": {"HSE06": 0.15, "r2SCAN": 0.14, "r2SCAN_in_the_large_cell": 0.15}}, {"reaction": "Sn_Si(0) + Te_Si(0) → Sn_Si–Te_Si(0)", "binding_eV": {"HSE06": 0.13, "r2SCAN": 0.12, "r2SCAN_in_the_large_cell": 0.12}}], "by_fermi_level_in_HSE06": [{"fermi_level": "the valence band's top", "reaction": "Sn_Si(0) + Te_Si(+2) → Sn_Si–Te_Si(+2)", "binding_eV": {"HSE06": 0.18}}, {"fermi_level": "mid-gap", "reaction": "Sn_Si(0) + Te_Si(+2) → Sn_Si–Te_Si(+2)", "binding_eV": {"HSE06": 0.18}}, {"fermi_level": "the conduction band's bottom", "reaction": "Sn_Si(0) + Te_Si(0) → Sn_Si–Te_Si(0)", "binding_eV": {"HSE06": 0.13}}], "between_neutral_defects_in_HSE06": {"binding_eV": {"HSE06": 0.13}, "with_their_carriers_in_the_crystal": []}, "further_apart_in_r2SCAN": {"charge": 2, "about": "Some pairings beyond nearest neighbours, on the nearest pair's kinds of site, each relaxed once at its spin, with no search. A negative energy means that it's bound more strongly.", "pairings": [{"sites_apart_Å": 3.85, "energy_above_the_nearest_pair_eV": {"r2SCAN": 0.21}}, {"sites_apart_Å": 4.52, "energy_above_the_nearest_pair_eV": {"r2SCAN": 0.18}}, {"sites_apart_Å": 5.45, "energy_above_the_nearest_pair_eV": {"r2SCAN": 0.2}}]}}, "stable_charges_in_HSE06": [2, 1, 0], "charge_transition_levels": [{"transition": "(+2/+1)", "above_valence_band_eV": {"HSE06": 0.77, "r2SCAN": 0.44, "r2SCAN_in_the_large_cell": 0.45}, "below_conduction_band_in_HSE06_eV": 0.37}, {"transition": "(+1/0)", "above_valence_band_eV": {"HSE06": 1.03, "r2SCAN": 0.7, "r2SCAN_in_the_large_cell": 0.69}, "below_conduction_band_in_HSE06_eV": 0.12}], "parts_alone": {"Sn_Si": {"stable_charges_in_HSE06": [0], "charge_transition_levels": []}, "Te_Si": {"stable_charges_in_HSE06": [2, 1, 0], "charge_transition_levels": [{"transition": "(+2/+1)", "above_valence_band_eV": {"HSE06": 0.74, "r2SCAN": 0.4, "r2SCAN_in_the_large_cell": 0.4}, "below_conduction_band_in_HSE06_eV": 0.41}, {"transition": "(+1/0)", "above_valence_band_eV": {"HSE06": 1.01, "r2SCAN": 0.68, "r2SCAN_in_the_large_cell": 0.66}, "below_conduction_band_in_HSE06_eV": 0.13}]}}, "states": [{"method": "HSE06, with r²SCAN's change to the finer mesh in its energy", "charge": 2, "stable_for_fermi_levels_eV": [0.0, 0.77], "net_spin_μB": 0, "structure": "One Sn lies 0.33 Å from a 4-fold site of Si, with 3 Si at 2.52 Å and 1 Te at 2.83 Å. One Te lies on a 4-fold site of Si, with 3 Si at 2.60 Å and 1 Sn at 2.83 Å. Those two atoms are 2.83 Å apart.", "energy_eV": {"HSE06": -11739.102}, "of_which_Kumagai_Oba_correction_eV": 0.611, "nearest_atoms": ["Sn -0.82 0.81 0.82", "Te 0.82 -0.81 -0.82", "Si 0.88 2.13 2.13", "Si -2.13 2.13 -0.88", "Si -2.13 -0.89 2.13", "Si 2.26 -2.27 0.78", "Si 2.27 0.78 -2.27", "Si -0.78 -2.27 -2.26"]}, {"method": "HSE06, with r²SCAN's change to the finer mesh in its energy", "charge": 1, "stable_for_fermi_levels_eV": [0.77, 1.03], "net_spin_μB": 1, "structure": "One Sn lies 0.31 Å from a 4-fold site of Si, with 3 Si at 2.51 to 2.52 Å and 1 Te at 2.83 Å. One Te lies on a 4-fold site of Si, with 3 Si at 2.61 to 2.64 Å and 1 Sn at 2.83 Å. Those two atoms are 2.83 Å apart. Its largest moments, in μB, are 0.11 on Si and 0.11 on Si.", "energy_eV": {"HSE06": -11738.33}, "of_which_Kumagai_Oba_correction_eV": 0.214, "nearest_atoms": ["Sn -0.82 0.82 0.82", "Te 0.82 -0.82 -0.82", "Si 0.87 2.14 2.13", "Si -2.13 2.14 -0.87", "Si -2.13 -0.87 2.13", "Si 2.26 0.81 -2.26", "Si 2.29 -2.27 0.83", "Si -0.83 -2.27 -2.29"]}, {"method": "HSE06, with r²SCAN's change to the finer mesh in its energy", "charge": 0, "stable_for_fermi_levels_eV": [1.03, 1.14], "net_spin_μB": 0, "structure": "One Sn lies 0.33 Å from a 4-fold site of Si, with 3 Si at 2.51 to 2.52 Å and 1 Te at 2.85 Å. One Te lies on a 4-fold site of Si, with 3 Si at 2.62 to 2.66 Å and 1 Sn at 2.85 Å. Those two atoms are 2.85 Å apart.", "energy_eV": {"HSE06": -11737.304}, "of_which_Kumagai_Oba_correction_eV": 0, "nearest_atoms": ["Sn -0.81 0.84 0.81", "Te 0.81 -0.84 -0.81", "Si 0.88 2.13 2.13", "Si -2.13 2.13 -0.88", "Si -2.12 -0.87 2.12", "Si 2.26 0.80 -2.26", "Si 2.32 -2.28 0.84", "Si -0.84 -2.28 -2.32"]}], "search": {"charges_tried": [-2, -1, 0, 1, 2, 3, 4], "r2SCAN_relaxations_in_the_small_cell": 223, "r2SCAN_relaxations_in_the_main_cell": 7, "HSE06_relaxations": 3}, "host_crystal": {"lattice": "relaxed in r²SCAN", "primitive_cell_Å": ["0.0000 2.7221 -2.7221", "-2.7221 -2.7221 0.0000", "0.0000 2.7221 2.7221"], "atoms_Å": ["Si -2.0415 0.6805 -2.0416", "Si -0.6805 2.0416 2.0416"], "static_permittivity_in_r2SCAN_xx_yy_zz": [11.7, 11.7, 11.7], "supercells": {"small": {"atoms": 64, "nearest_image_Å": 10.9}, "main": {"atoms": 216, "nearest_image_Å": 16.3, "matrix": [[-3, -6, -3], [-3, 0, 3], [-3, 0, -3]], "k_point": [0.23, -0.23, -0.25]}, "large": {"atoms": 512, "nearest_image_Å": 21.8}}}, "run_times": ["search of many r²SCAN relaxations, four at a time, in the small cell, 10 runs (64 atoms): 264 to 953 s each on 16 vCPUs (AMD EPYC).", "r²SCAN relaxation, in the main cell, 11 runs: 70 to 279 s each on 8 vCPUs (AMD EPYC, Intel Xeon).", "HSE06 band edges, in the primitive cell (2 atoms): 7 s on 32 vCPUs (AMD EPYC).", "r²SCAN band edges, in the primitive cell, 2 runs (2 atoms): 6 to 14 s each on 32 vCPUs (AMD EPYC).", "HSE06 relaxation, in the main cell, 4 runs: 7 to 17 s each on one H100.", "r²SCAN single point, in the main cell on 2×2×2 k-points, 10 runs: 87 to 270 s each on 16 vCPUs (AMD EPYC, Intel Xeon).", "r²SCAN single point, in the main cell, 3 runs: 73 to 118 s each on 8 vCPUs (AMD EPYC).", "r²SCAN relaxation, in the large cell: 113 s on 32 vCPUs (AMD EPYC).", "r²SCAN relaxation, in the large cell, 3 runs: 9 to 21 s each on one H100."]}